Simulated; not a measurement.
{"formula": "Zn2(PO4)F", "space_group": "C2/c", "property": "electric field gradients and quadrupole couplings", "method": {"name": "r²SCAN", "program": "dft", "known_error": "In our tests on 74 crystals, 83 quadrupole couplings of various elements lay typically 10% from the measured ones, and within 25% four times in five, though small ones can be far off."}, "notes": ["The gradients are for atoms at rest. Vzz is the tensor's principal value of largest size. A coupling is the size of eQVzz/h, for the isotope's tabulated quadrupole moment Q (Stone, IAEA, INDC(NDS)-0833, 2021). A site's number counts its element's sites in the structure's order.", "The remaining notes are on the crystal's structure and ground state.", "The gap in r²SCAN is typically 20 to 30% too narrow, by our tests."], "caution": "Some of these results are doubtful; see the notes after them.", "structure": {"cell": {"a": 12.875, "b": 6.373, "c": 9.709, "beta": 118.26}, "sites": [["Zn", "8f", 0.0594, 0.2244, 0.0056], ["Zn", "8f", 0.1579, 0.394, 0.3592], ["P", "8f", 0.1742, 0.0986, 0.8066], ["O", "8f", 0.0792, 0.0437, 0.6401], ["O", "8f", 0.1321, 0.2898, 0.8649], ["O", "8f", 0.1925, 0.0834, 0.4201], ["O", "8f", 0.2094, 0.3489, 0.1946], ["F", "8f", 0.0174, 0.3892, 0.3956]], "relaxed_in": "r²SCAN", "starting_structure": "a guess, made by putting other elements into another crystal's structure, and relaxing or resizing it with learned potentials"}, "values": {"sites": {"Zn1": {"Vzz_1e21_V_per_m2": 5.71, "asymmetry": 0.06, "Vzz_axis": "at 55° to its shortest bond (to F)", "isotope": "67Zn", "quadrupole_coupling_size_MHz": 16.8, "highest_NQR_line_MHz": 5.05}, "Zn2": {"Vzz_1e21_V_per_m2": 4.31, "asymmetry": 0.6, "Vzz_axis": "at 67° to its shortest bond (to F)", "isotope": "67Zn", "quadrupole_coupling_size_MHz": 12.7, "highest_NQR_line_MHz": 3.59}, "P": {"Vzz_1e21_V_per_m2": -0.59, "asymmetry": 0.79}, "O1": {"Vzz_1e21_V_per_m2": 8.78, "asymmetry": 0.77, "isotope": "17O", "quadrupole_coupling_size_MHz": 5.43, "highest_NQR_line_MHz": 1.49}, "O2": {"Vzz_1e21_V_per_m2": 8.73, "asymmetry": 0.96, "isotope": "17O", "quadrupole_coupling_size_MHz": 5.4, "highest_NQR_line_MHz": 1.44}, "O3": {"Vzz_1e21_V_per_m2": 8.67, "asymmetry": 0.65, "isotope": "17O", "quadrupole_coupling_size_MHz": 5.37, "highest_NQR_line_MHz": 1.5}, "O4": {"Vzz_1e21_V_per_m2": 9.19, "asymmetry": 0.72, "isotope": "17O", "quadrupole_coupling_size_MHz": 5.69, "highest_NQR_line_MHz": 1.58}, "F": {"Vzz_1e21_V_per_m2": 7.32, "asymmetry": 0.28}}}, "ground_state": {"method": "r²SCAN", "program": "dft", "energy_above_hull_meV_per_atom": 0, "magnetic_order": "none"}, "notes_on_the_results": {"notes": ["Where the asymmetry is near 1, Vzz's sign and axis say little."]}, "run_times": {"this_property": ["r²SCAN single point with electric field gradients (32 atoms, 120 k-points): 11 s on 16 vCPUs (AMD EPYC)."]}}